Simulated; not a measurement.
{"formula": "V", "space_group": "Im-3m", "property": "the elastic constants, and the bulk, shear and Young's moduli", "method": {"name": "small strains, starting from the crystal as relaxed in vdW-DF3-opt2", "program": "VASP 6.6.1", "run_in": "vdW-DF3-opt2", "as_run": ["VASP strained the relaxed crystal, in vdW-DF3-opt2."], "in_general": "The cell is strained slightly along each independent direction, its atoms are relaxed, and the elastic constants are read from the stresses, in the ground state's own method and magnetic order. The moduli are Hill's means for a dense polycrystal at 0 K. They say how a perfect crystal gives at first, and nothing of when it yields or breaks. Our DFT code, VASP or ABINIT gives the forces and stresses, and our own scripts fit the constants to them. Outside our DFT code they also relax the atoms, and they correct VASP's stress for its cutoff."}, "notes": ["VASP strained the relaxed crystal, in vdW-DF3-opt2."], "caution": "Some of these results are doubtful; see the notes after them.", "values": {"bulk_modulus_in_GPa": 191, "shear_modulus_in_GPa": 29, "Young's_modulus_in_GPa": 82}, "structure": {"cell": {"a": 2.971}, "sites": [["V", "2a", 0, 0, 0]], "relaxed_in": "vdW-DF3-opt2", "starting_structure": "a measured one from the Crystallography Open Database"}, "notes_on_the_results": {"notes": ["Elastic constants in GPa (atoms relaxed under strains of about 2%): C₁₁ = 281, C₁₂ = 146, C₄₄ = 14.9.", "A polycrystal, by Hill's mean: bulk modulus 191 GPa, shear modulus 28.8 GPa, Young's modulus 82.3 GPa, Poisson's ratio 0.43. The crystal is so anisotropic that the mean is only a rough guide, since Reuss's and Voigt's bounds put the shear modulus between 21.6 and 36.0 GPa."]}, "run_times": {"this_calculation": ["The learned potential PET-OMat, finite-difference Hessian to precondition DFT's relaxation, 2 runs (1 atom): 1 s each on 4 vCPUs (AMD EPYC).", "VASP, vdW-DF3-opt2 relaxation in a fixed cell for the elastic constants, 2 runs (1 atom, 32×32×32 k-mesh, 1 step): 1.8 to 2.1 min each on 16 vCPUs.", "Together these used 62 vCPU-minutes."]}}